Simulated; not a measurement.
{"formula": "TaW7", "space_group": "P4/mmm", "property": "relaxed structure and formation energy", "method": {"name": "r²SCAN", "program": "dft", "known_error": "On alloys and other crystals with few anions or none in our tests, it missed measured formation enthalpies by 0.05 eV per atom and volumes by 1.5% on average. Its competing phases and elements may have used one too. Put on one zero, their energies agreed within 0.13 meV per atom in nine of ten, but about one magnetic run in fifty ended in another state."}, "notes": ["A learned potential took the relaxation's first steps, and DFT finished it. No distortion of lower symmetry was looked for, except any that an order of spins or orbitals brings, so the crystal may be unstable against one.", "The values with spin–orbit coupling rest on a further run, with no atom moved. All the others leave it out.", "The hull is built from a list of measured and predicted phases of these elements, in the same method. Most of those were relaxed by a learned potential and then loosely by DFT, which in a few left the potential's cell as it was.", "In our tests the cohesive energies of 22 transition metals missed by 0.4 eV per atom on average, and a compound carries its elements' errors in proportion.", "The states at the Fermi level are averaged over about 0.1 eV.", "A label such as W1 counts that element's sites, in the structure's order.", "The formation energy is relative to bcc Ta and bcc W.", "Our list of phases has no other structure of this formula, so none was compared."], "values": {"formation_energy_eV_per_atom": -0.054, "energy_above_hull_meV_per_atom": 2, "cohesive_energy_eV_per_atom": 8.02, "band_gap_eV": 0.0, "states_at_fermi_level_per_eV_per_atom": 0.31, "unenhanced_sommerfeld_coefficient_mJ_per_K2_per_mol_of_atoms": 0.74, "density_g_per_cm3": 18.9, "volume_Å3_per_atom": 16.12, "magnetic_order": "none", "formation_energy_with_spin_orbit_eV_per_atom": -0.055, "band_gap_with_spin_orbit_eV": 0.0, "states_at_fermi_level_with_spin_orbit_per_eV_per_atom": 0.31, "dimensions_of_bonding": 3, "is_polar": false, "nearest_neighbours_Å": {"W–W": 2.75, "Ta–W": 2.77}, "neighbours": {"Ta": "14 W (8 at 2.77, 4 at 3.18 and 2 at 3.19 Å)", "W1": "12 W (8 at 2.75 and 4 at 3.18 Å) and 2 Ta at 3.19 Å", "W2": "10 W (8 at 2.77 and 2 at 3.19 Å) and 4 Ta at 3.18 Å", "W3": "14 W (8 at 2.75, 4 at 3.18 and 2 at 3.19 Å)", "W4": "12 W (6 at 2.75 to 2.77 and 6 at 3.16 to 3.22 Å) and 2 Ta at 2.77 Å"}, "lowest_mixture_of_other_formulas": [{"formula": "TaW5", "space_group": "Cmmm", "share_of_atoms": 0.75, "formation_energy_eV_per_atom": -0.076, "structure_is_from": "Alexandria"}, {"formula": "W", "share_of_atoms": 0.25}], "energy_above_that_mixture_meV_per_atom": 2}, "structure": {"cell": {"a": 4.498, "c": 6.374}, "sites": [["Ta", "1a", 0, 0, 0], ["W", "1b", 0, 0, 0.5], ["W", "1c", 0.5, 0.5, 0], ["W", "1d", 0.5, 0.5, 0.5], ["W", "4i", 0, 0.5, 0.2524]], "relaxed_in": "r²SCAN", "before_relaxation": {"source": "a calculated one from the Open Quantum Materials Database", "space_group": "P4/mmm", "cell": {"a": 4.519, "c": 6.4}, "sites": [["Ta", "1a", 0, 0, 0], ["W", "1b", 0, 0, 0.5], ["W", "1c", 0.5, 0.5, 0], ["W", "1d", 0.5, 0.5, 0.5], ["W", "4i", 0, 0.5, 0.2524]]}}, "notes_on_the_results": {"notes": ["The relaxed crystal is itself among the listed phases, one from OQMD.", "No lower state came from starting with parallel spins."]}, "run_times": {"relaxation_and_ground_state": ["The learned potential PET-MAD, first guess at the structure, which DFT may not use (8 atoms): 17 s on 4 vCPUs (AMD EPYC).", "r²SCAN single point, 5 runs (8 atoms): from 6 s (256 k-points, spin-polarised, light settings) to 25 s (640 k-points) on 4 vCPUs, summing to 59 s.", "r²SCAN relaxation, 2 runs (8 atoms): 9 s (256 k-points, 6 steps) and 23 s (640 k-points, 5 steps) on 4 vCPUs.", "r²SCAN single point with band energies (8 atoms, 360 k-points, bands at 186 k-points): 11 s on 4 vCPUs (Intel Xeon 6975P-C).", "r²SCAN single point with density of states (8 atoms, 245 k-points, 1,960-point k-mesh for the density of states): 28 s on 4 vCPUs (AMD EPYC 7R43).", "r²SCAN+SOC single point with density of states (8 atoms, 245 k-points, 1,960-point k-mesh for the density of states): 21 s on 16 vCPUs (Intel Xeon).", "Together these used 15 vCPU-minutes."]}}